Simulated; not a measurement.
{"formula": "Mg2TeI2", "space_group": "R-3m", "property": "relaxed structure and formation energy", "method": {"name": "r²SCAN+rVV10", "program": "our DFT code", "known_error": "On layered crystals in our tests, it missed measured formation enthalpies by 0.08 eV per atom and volumes by 1.9% on average. Its competing phases and elements may have used any of our builds. Put on one zero, their energies agreed within 0.13 meV per atom in nine of ten, but about one magnetic run in fifty ended in another state."}, "notes": ["A learned potential took the relaxation's first steps, and DFT finished it. No distortion of lower symmetry was looked for, except any that an order of spins or orbitals brings, so the crystal may be unstable against one.", "The values with spin–orbit coupling rest on a further run, with no atom moved. All the others leave it out. In our tests on six compounds, our DFT code and VASP differed by 0.01 eV per atom on average in the coupling's effect on the formation energy.", "The hull is built from a list of measured and predicted phases of these elements, in the same method. Most of those were relaxed by a learned potential and then loosely by DFT, which in a few left the potential's cell as it was.", "The formation energy is relative to hcp Mg, trigonal Te and solid I₂.", "Our list of phases has no other structure of this formula, so none was compared.", "The gap in r²SCAN+rVV10 is typically 20 to 30% too narrow, by our tests.", "With spin–orbit coupling a gap in r²SCAN+rVV10 is usually too narrow, so it needn't be nearer the real one than the gap without."], "values": {"formation_energy_eV_per_atom": -1.129, "energy_above_hull_meV_per_atom": 16, "cohesive_energy_eV_per_atom": 2.94, "band_gap_eV": 2.14, "gap_is_direct": false, "least_direct_gap_eV": 2.91, "density_g_per_cm3": 4.61, "volume_Å3_per_atom": 30.98, "magnetic_order": "none", "formation_energy_with_spin_orbit_eV_per_atom": -1.114, "band_gap_with_spin_orbit_eV": 1.86, "least_direct_gap_with_spin_orbit_eV": 2.8, "dimensions_of_bonding": 2, "is_polar": false, "nearest_neighbours_Å": {"Mg–I": 2.92, "Mg–Te": 2.96}, "neighbours": {"Mg": "3 I at 2.92 Å and 3 Te at 2.96 Å [MgI₃Te₃ octahedron]", "Te": "6 Mg at 2.96 Å", "I": "3 Mg at 2.92 Å"}, "lowest_mixture_of_other_formulas": [{"formula": "MgI2", "space_group": "P-3m1", "share_of_atoms": 0.6, "formation_energy_eV_per_atom": -1.223, "structure_is_from": "the Materials Project"}, {"formula": "MgTe", "space_group": "P6_3mc", "share_of_atoms": 0.4, "formation_energy_eV_per_atom": -1.029, "structure_is_from": "the Materials Project"}], "energy_above_that_mixture_meV_per_atom": 16}, "structure": {"cell": {"a": 4.17, "c": 30.85}, "sites": [["Mg", "6c", 0, 0, 0.3892], ["Te", "3a", 0, 0, 0], ["I", "6c", 0, 0, 0.2238]], "relaxed_in": "r²SCAN+rVV10", "before_relaxation": {"source": "a calculated one, made by putting other elements into a structure from the Materials Project or the Crystallography Open Database and relaxing it with the learned potential PET-OMat", "space_group": "R-3m", "cell": {"a": 4.221, "c": 33.019}, "sites": [["Mg", "6c", 0, 0, 0.3858], ["Te", "3a", 0, 0, 0], ["I", "6c", 0, 0, 0.2305]]}}, "notes_on_the_results": {"notes": ["Through its 3 Te and 3 I, Mg shares edges with 9 Mg, and corners with 3 Mg (Mg–Te–Mg 180°).", "The strongest bonds, judged by their lengths, form layers, and the shortest contact between those is I–I at 4.27 Å.", "No moments survive from a start with parallel spins.", "The band gap is indirect, from Γ to the zone-boundary point k = (0.5, 0, 0.5). The least direct gap lies at the zone-boundary point k = (0.5, 0, 0.5). Here k is in the reciprocal axes of the conventional cell."]}, "run_times": {"relaxation_and_ground_state": ["Our DFT code, r²SCAN+rVV10 single point (5 atoms, 64 k-points, spin-polarised): 9 s on 4 vCPUs (Intel Xeon Platinum 8488C).", "Our DFT code, r²SCAN+rVV10 relaxation (5 atoms, 64 k-points, 6 steps): 7 s on 4 vCPUs (Intel Xeon 6975P-C).", "Our DFT code, r²SCAN+rVV10 relaxation (5 atoms, 338 k-points, 2 steps): 3 s on 16 vCPUs (AMD EPYC).", "Our DFT code, r²SCAN+rVV10 single point with band energies, 2 runs (5 atoms, 100 k-points): 9 s (bands at 20 k-points) and 10 s (bands at 60 k-points) on 4 vCPUs (Intel Xeon).", "Our DFT code, r²SCAN+rVV10 single point (5 atoms, 49 k-points): 6 s on 4 vCPUs (Intel Xeon).", "Our DFT code, r²SCAN+rVV10+SOC single point with band energies (5 atoms, 49 k-points, bands at 10 k-points): 12 s on 4 vCPUs (Intel Xeon).", "Our DFT code, r²SCAN+rVV10+SOC single point with band energies (5 atoms, 49 k-points, with a search for the band edges over many further k-points): 7 s on 16 vCPUs (Intel Xeon).", "Together these used 6.2 vCPU-minutes."]}}